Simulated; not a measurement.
{"formula": "K2AgF4", "space_group": "P2_1/c", "property": "phonon spectrum", "method": {"name": "harmonic phonons by finite displacements in r²SCAN", "program": "The DFT code for the forces and phonopy 4.13 for the interpolation, with our own scripts for the force constants and sums", "known_error": "In our tests of r²SCAN on magnetic insulators, mostly with a U, the highest optical frequency at Γ, without any longitudinal shift, was typically 1% from the measured one and at worst 35% (17 crystals), and the entropy, which lacks the spins' part, up to 22% too low (4)."}, "notes": ["The force constants are from frozen waves at 8 distinct wavevectors, on a superlattice that is at least 7 Å across.", "The LO–TO splitting is from Born charges and ε∞ found by perturbation theory with PBEsol+U, on the crystal as relaxed in PBEsol+U, with a U of 5 eV on Ag, so the longitudinal modes and the highest frequency are less sure than the rest.", "The optical frequencies at Γ are without the shift of the longitudinal modes.", "On a superlattice under 10 Å across the displacements may be off by 5% or more, since it has few of the long waves on which they rest.", "The sums over the modes are given whether or not the crystal survives to each temperature, and leave out anharmonicity, thermal expansion and the spins' part.", "An instability between the calculated wavevectors could be missed, as could a weak one to a uniform strain.", "The Debye temperature is that of a Debye spectrum with the same mean frequency, and can lie far from the usual one, which rests on the sound waves.", "The dispersion's lines are in the reciprocal axes of the conventional cell, and run from Γ up to the wave that doubles the primitive cell. A point with * is interpolated, which is least sure for the lowest branches, and can make a real mode imaginary. At ζ = 0 the longitudinal modes have their shift for that direction. On a superlattice under 10 Å across, a low mode with * can be off by half or more, as one was in our test of HfVGe.", "Wavevectors q are in the reciprocal axes of the conventional cell.", "The remaining notes are on the crystal's structure and ground state.", "r²SCAN can choose the wrong magnetic order, or give one to a crystal that really has none."], "caution": "The crystal's structure or ground state is in some doubt; see the notes after the results.", "values": {"has_imaginary_modes": false, "highest_frequency_cm-1": 452, "optical_frequencies_at_gamma_cm-1": [53, 63, 71, 77, 84, 99, 106, 118, 120, 124, 130, 132, 140, 141, 144, 149, 150, 156, 158, 188, 189, 191, 192, 203, 203, 209, 217, 249, 255, 256, 258, 286, 311, 373, 376, 400, 409, 409, 438], "highest_longitudinal_frequency_at_gamma_cm-1": 452, "frequencies_at_zone_boundary_cm-1": {"q = (0, 1/2, 0)": [28, 28, 38, 38, 57, 57, 86, 86, 108, 108, 113, 113, 120, 120, 139, 139, 146, 146, 152, 152, 159, 159, 189, 189, 195, 195, 205, 205, 223, 223, 252, 252, 258, 258, 298, 298, 379, 379, 403, 403, 448, 448], "q = (0, 1/2, 1/2)": [49, 49, 55, 55, 79, 79, 82, 82, 90, 90, 103, 103, 119, 119, 127, 127, 151, 151, 157, 157, 170, 170, 171, 171, 201, 201, 202, 202, 218, 218, 254, 254, 259, 259, 311, 311, 383, 383, 405, 405, 432, 432], "q = (0, 0, 1/2)": [50, 50, 53, 53, 70, 70, 90, 90, 92, 92, 105, 105, 116, 116, 130, 130, 148, 148, 159, 159, 165, 165, 178, 178, 193, 193, 209, 209, 216, 216, 252, 252, 263, 263, 303, 303, 395, 395, 405, 405, 427, 427], "q = (1/2, 1/2, 1/2)": [61, 61, 74, 74, 90, 90, 106, 106, 110, 110, 123, 123, 125, 125, 139, 139, 152, 152, 170, 170, 174, 174, 186, 186, 194, 194, 197, 197, 217, 217, 253, 253, 259, 259, 297, 297, 378, 378, 401, 401, 408, 408], "q = (1/2, 1/2, 0)": [69, 69, 73, 73, 86, 86, 99, 99, 107, 107, 122, 122, 130, 130, 145, 145, 147, 147, 166, 166, 174, 174, 185, 185, 190, 190, 195, 195, 217, 217, 256, 256, 263, 263, 293, 293, 387, 387, 399, 399, 410, 410], "q = (1/2, 0, 1/2)": [69, 69, 75, 75, 81, 81, 100, 100, 116, 116, 119, 119, 129, 129, 140, 140, 152, 152, 163, 163, 177, 177, 189, 189, 194, 194, 198, 198, 216, 216, 253, 253, 260, 260, 298, 298, 378, 378, 399, 399, 410, 410], "q = (1/2, 0, 0)": [70, 70, 76, 77, 79, 89, 94, 102, 106, 111, 114, 121, 126, 136, 140, 142, 150, 153, 161, 170, 173, 174, 178, 181, 194, 195, 196, 201, 207, 223, 253, 262, 262, 262, 286, 300, 383, 391, 398, 403, 405, 411]}, "dispersion_cm-1": {"(ζ, 0, 0)": {"ζ = 0": [0, 0, 0, 53, 63, 71, 79, 84, 102, 107, 118, 120, 124, 130, 132, 141, 141, 144, 150, 156, 158, 163, 188, 189, 191, 192, 203, 209, 216, 219, 249, 256, 258, 284, 286, 311, 373, 400, 409, 409, 414, 439], "ζ = 1/4*": [43, 47, 67, 70, 73, 75, 83, 97, 103, 117, 119, 120, 127, 135, 140, 146, 148, 155, 156, 161, 167, 168, 171, 178, 180, 196, 206, 207, 214, 219, 252, 257, 259, 277, 293, 294, 378, 393, 403, 408, 412, 424], "ζ = 1/2": [70, 70, 76, 77, 79, 89, 94, 102, 106, 111, 114, 121, 126, 136, 140, 142, 150, 153, 161, 170, 173, 174, 178, 181, 194, 195, 196, 201, 207, 223, 253, 262, 262, 262, 286, 300, 383, 391, 398, 403, 405, 411]}, "(0, ζ, 0)": {"ζ = 0": [0, 0, 0, 53, 63, 72, 77, 84, 99, 106, 118, 121, 124, 132, 136, 140, 141, 149, 150, 153, 156, 158, 188, 189, 192, 198, 203, 204, 217, 230, 249, 255, 258, 259, 286, 311, 376, 381, 400, 409, 438, 452], "ζ = 1/4*": [14, 19, 29, 42, 57, 74, 74, 95, 97, 103, 119, 120, 122, 123, 138, 138, 143, 148, 151, 153, 157, 159, 188, 191, 191, 198, 204, 204, 218, 228, 250, 254, 258, 259, 289, 307, 377, 380, 401, 407, 442, 452], "ζ = 1/2": [28, 28, 38, 38, 57, 57, 86, 86, 108, 108, 113, 113, 120, 120, 139, 139, 146, 146, 152, 152, 159, 159, 189, 189, 195, 195, 205, 205, 223, 223, 252, 252, 258, 258, 298, 298, 379, 379, 403, 403, 448, 448]}, "(0, 0, ζ)": {"ζ = 0": [0, 0, 0, 53, 63, 71, 78, 84, 100, 106, 118, 120, 124, 130, 132, 141, 143, 144, 150, 156, 158, 160, 188, 189, 191, 192, 203, 209, 215, 226, 249, 256, 258, 272, 286, 311, 373, 400, 409, 409, 415, 443], "ζ = 1/4*": [28, 28, 51, 61, 62, 70, 72, 78, 99, 110, 112, 115, 118, 124, 127, 138, 141, 147, 149, 157, 162, 169, 181, 189, 191, 193, 205, 210, 212, 223, 250, 255, 259, 269, 294, 307, 381, 401, 407, 410, 415, 438], "ζ = 1/2": [50, 50, 53, 53, 70, 70, 90, 90, 92, 92, 105, 105, 116, 116, 130, 130, 148, 148, 159, 159, 165, 165, 178, 178, 193, 193, 209, 209, 216, 216, 252, 252, 263, 263, 303, 303, 395, 395, 405, 405, 427, 427]}}, "density_of_states": {"bin_width_cm-1": 25, "percent_of_modes": [0, 2, 8, 8, 11, 10, 12, 10, 8, 1, 9, 3, 2, 0, 0, 5, 7, 2, 0]}, "mean_frequency_cm-1": 194, "mean_frequency_by_element_cm-1": {"K": 139, "Ag": 142, "F": 234}, "debye_temperature_of_the_mean_frequency_K": 371, "widest_gap_cm-1": 57, "branch_groups": [{"branches": 36, "range_cm-1": [0, 316], "kinetic_energy_percent": {"F": 53, "K": 33, "Ag": 14}}, {"branches": 6, "range_cm-1": [373, 452], "kinetic_energy_percent": {"F": 83, "Ag": 16}}], "zero_point_energy_meV_per_atom": 36.0, "vibrational_free_energy_meV_per_atom": {"50 K": 35, "100 K": 32, "200 K": 14, "298 K": -14, "600 K": -142, "1000 K": -371}, "vibrational_entropy_J_per_K_mol_atoms": {"50 K": 3.4, "100 K": 10.6, "200 K": 23.0, "298 K": 31.8, "600 K": 48.4, "1000 K": 60.9}, "isochoric_heat_capacity_J_per_K_mol_atoms": {"50 K": 6.7, "100 K": 14.4, "200 K": 20.8, "298 K": 22.8, "600 K": 24.4, "1000 K": 24.7}, "isochoric_specific_heat_at_298_K_J_per_g_K": 0.61, "mean_on_site_force_constant_N_per_m": {"K": 51, "Ag": 223, "F": 74}, "rms_displacement_along_one_axis_at_298_K_Å": {"K": 0.133, "Ag": 0.115, "F": 0.139}, "rms_displacement_along_one_axis_at_0_K_Å": {"K": 0.06, "Ag": 0.043, "F": 0.071}, "rms_displacement_by_axis_at_298_K_Å": {"K": {"a": 0.131, "b": 0.144, "c": 0.123}, "Ag": {"a": 0.115, "b": 0.115, "c": 0.117}, "F": {"a": 0.143, "b": 0.135, "c": 0.139}}}, "structure": {"cell": {"a": 3.75, "b": 10.12, "c": 6.388, "beta": 91.57}, "sites": [["K", "4e", 0.4829, 0.1822, 0.5827], ["Ag", "2a", 0, 0, 0], ["F", "4e", 0.0136, 0.6904, 0.6271], ["F", "4e", 0.4072, 0.0536, 0.2198]], "relaxed_in": "r²SCAN", "starting_structure": "a calculated one from the Materials Project"}, "ground_state": {"method": "r²SCAN", "program": "dft", "energy_above_hull_meV_per_atom": 0, "magnetic_order": "ferromagnetic", "kind_of_order_is_decided_in_this_method": false}, "notes_on_the_results": {"notes": ["The zone's boundary is listed only where a wave doubles the cell. The softest mode there has 37% of its kinetic energy on Ag, 34% on K and 29% on F.", "The forces are those of its calculated ferromagnetic order at 0 K.", "The remaining notes are on the crystal's structure and ground state.", "The magnetic order is undecided, since the lowest states are too close to rank with confidence.", "The gap depends on the order: in r²SCAN and on the same k-points, another state, with opposed spins and no net moment, has a gap that is 0.06 eV wider.", "Without a U, the gap in r²SCAN of a compound with moments on an open d shell can be several times too narrow."]}, "run_times": {"this_property": ["r²SCAN single point, 105 runs (spin-polarised): from 10 s (14 atoms, 96 k-points) to 56 s (28 atoms, 48 k-points) on 16 vCPUs, summing to 54 min.", "PBEsol+U single point, 4 runs (14 atoms, spin-polarised): from 9 s (20 k-points, light settings) to 15 s (40 k-points) on 4 vCPUs (AMD EPYC), summing to 47 s.", "PBEsol+U single point (14 atoms, 160 k-points, spin-polarised): 15 s on 16 vCPUs (AMD EPYC).", "PBEsol+U search for the lowest filling of the orbitals, 2 runs (14 atoms, 12 k-points, spin-polarised, light settings): 6 to 30 s each on 4 vCPUs (AMD EPYC).", "PBEsol+U relaxation (14 atoms, 40 k-points, spin-polarised, 4 steps): 6 s on 16 vCPUs (AMD EPYC).", "PBEsol+U single point with band energies, 3 runs (14 atoms, 160 k-points, spin-polarised): from 13 s (bands at 20 k-points) to 19 s (bands at 109 k-points) on 16 vCPUs (AMD EPYC), summing to 50 s.", "PBEsol+U DFPT permittivity and Born charges with their ground state (14 atoms, 60 k-points, further k-points of its own for the field's response, spin-polarised): 35 s on 16 vCPUs (AMD EPYC).", "phonopy, phonon spectrum and thermal properties from given force constants (14 atoms): 4 s on 4 vCPUs (AMD EPYC).", "phonopy, phonon density of states from given force constants (14 atoms): 3 s on 4 vCPUs (AMD EPYC).", "phonopy, phonon dispersion from given force constants (14 atoms): 1 s on 4 vCPUs (AMD EPYC).", "Together these used 15 vCPU-hours."]}}